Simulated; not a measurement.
{"formula": "CsRbInBr3", "space_group": "Cmmm", "property": "relaxed structure and formation energy", "method": {"name": "r²SCAN+rVV10", "program": "dft"}, "notes": ["A learned potential took the relaxation's first steps, and DFT finished it. No distortion of lower symmetry was looked for, except any that an order of spins or orbitals brings, so the crystal may be unstable against one.", "The hull is built from a list of measured and predicted phases of these elements, in the same method. Most of those were relaxed by a learned potential and then loosely by DFT, which in a few left the potential's cell as it was.", "A label such as Br1 counts that element's sites, in the structure's order.", "The formation energy is relative to bcc Cs, bcc Rb, fcc In and solid Br₂.", "Our list of phases has no other structure of this formula, so none was compared."], "caution": "Some of these results are doubtful; see the notes after them.", "values": {"formation_energy_eV_per_atom": -1.546, "energy_above_hull_meV_per_atom": 61, "cohesive_energy_eV_per_atom": 3.0, "band_gap_eV": 0.61, "gap_is_direct": false, "least_direct_gap_eV": 1.0, "density_g_per_cm3": 4.19, "volume_Å3_per_atom": 37.81, "magnetic_order": "none", "dimensions_of_bonding": 3, "is_polar": false, "nearest_neighbours_Å": {"In–Br": 3.03, "Rb–Br": 3.56, "Cs–Br": 3.59}, "neighbours": {"Cs": "8 Br (2 at 3.59, 2 at 3.69 and 4 at 3.73 Å) [CsBr₈ cube]", "Rb": "8 Br (2 at 3.56, 2 at 3.58 and 4 at 3.64 Å) [RbBr₈ cube]", "In": "4 Br (2 at 3.03 and 2 at 3.09 Å) and 1 In at 3.14 Å [InBr₄, all to one side, with angles of 88, 160 and 161°]", "Br1": "2 In at 3.03 Å (160° apart), 2 Rb at 3.58 Å and 2 Cs at 3.59 Å", "Br2": "1 In at 3.09 Å, 3 Rb (1 at 3.56 and 2 at 3.64 Å) and 3 Cs (1 at 3.69 and 2 at 3.73 Å)"}, "lowest_mixture_of_other_formulas": [{"formula": "Cs3InBr6", "space_group": "P4_2/m", "share_of_atoms": 0.556, "formation_energy_eV_per_atom": -1.702, "structure_is_by_analogy": true}, {"formula": "RbBr", "space_group": "Pm-3m", "share_of_atoms": 0.333, "formation_energy_eV_per_atom": -1.985, "structure_is_from": "the Materials Project"}, {"formula": "In", "share_of_atoms": 0.111}], "energy_above_that_mixture_meV_per_atom": 61}, "structure": {"cell": {"a": 5.967, "b": 17.653, "c": 8.615}, "sites": [["Cs", "4i", 0, 0.3393, 0], ["Rb", "4j", 0, 0.3361, 0.5], ["In", "4k", 0, 0, 0.3179], ["Br", "4l", 0, 0.5, 0.2562], ["Br", "8n", 0, 0.1725, 0.2588]], "relaxed_in": "r²SCAN+rVV10", "before_relaxation": {"source": "a calculated one from the Alexandria database", "space_group": "C2/m", "cell": {"a": 19.735, "b": 5.806, "c": 9.587, "beta": 104.54}, "sites": [["Cs", "4i", 0.1502, 0, 0.0751], ["Rb", "4i", 0.1545, 0, 0.5729], ["In", "4i", 0.4985, 0, 0.6717], ["Br", "4i", 0.001, 0, 0.241], ["Br", "4i", 0.3343, 0, 0.6604], ["Br", "4i", 0.3412, 0, 0.1833]]}}, "notes_on_the_results": {"notes": ["With a gap as narrow as this crystal's, r²SCAN+rVV10 can put the wrong valley lowest, as it does in Ge.", "The crystal's relaxation moved far from the starting structure.", "The crystal's relaxation began in space group C2/m with 12 atoms in the primitive cell, and ended within 0.03 Å of the higher symmetry of space group Cmmm.", "Through its 4 Br, In shares corners with 2 In (In–Br–In 160°). That count leaves out Cs and Rb.", "The RbBr in the mixture lies 3 meV per atom below its usual form, which is in space group Fm-3m (COD 9009737).", "No moments survive from a start with parallel spins.", "The band gap is indirect, from the zone-boundary point k = (0.5, 0.5, 0) to a point near k = (0.23, 0, 0). The least direct gap lies at a point near k = (0.44, 0.67, 0). Here k is in the reciprocal axes of the conventional cell.", "At its size, the gap in r²SCAN+rVV10 is typically 20 to 40% too narrow, by our tests, and can be under half the real one."], "on_the_method": {"known_error": "On compounds with a large volume per atom in our tests, it missed measured formation enthalpies by 0.06 eV per atom and volumes by 1.7% on average. Its competing phases and elements may have used any of our builds. Put on one zero, their energies agreed within 0.13 meV per atom in nine of ten, but about one magnetic run in fifty ended in another state."}}, "run_times": {"relaxation_and_ground_state": ["The learned potential PET-MAD, first guess at the structure, which DFT may not use (12 atoms): 14 s on 4 vCPUs (AMD EPYC).", "r²SCAN+rVV10 single point (12 atoms, 24 k-points, spin-polarised): 24 s on 4 vCPUs (Intel Xeon).", "r²SCAN+rVV10 relaxation, 3 runs (12 atoms): from 13 s (50 k-points, 4 steps) to 43 s (48 k-points, 14 steps) on 16 vCPUs (Intel Xeon), summing to 76 s.", "r²SCAN+rVV10 single point with band energies, 3 runs (12 atoms, 48 k-points): from 12 s (bands at 53 k-points) to 18 s (bands at 110 k-points) on 16 vCPUs (Intel Xeon), summing to 42 s.", "Together these used 34 vCPU-minutes."]}}